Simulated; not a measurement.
{"formula": "PrAu2Al2", "space_group": "P4/nmm", "property": "a calculation that gave no result", "of": {"calculation": "a search for hops in a learned potential", "settings": {"ion": "Al", "by": "vacancy"}}, "method": {"name": "a search for hops in a learned potential, for the crystal as relaxed in r²SCAN", "program": "UPET 0.3.1, and our DFT code"}, "notes": ["The remaining notes are on the crystal's structure and ground state.", "Pr is calculated as trivalent, with its 4f electrons held in the core, so their moment and levels are left out. Its PAW file is pslibrary's, regenerated with an added f projector that was set by agreement with VASP.", "The ground state's values with spin–orbit coupling are our DFT code's without it, plus the changes that VASP finds in r²SCAN, since our DFT code can't add it with our PAW files that hold 4f electrons in the core."], "structure": {"origin_choice": 2, "cell": {"a": 4.416, "c": 10.448}, "sites": [["Pr", "2c", 0.25, 0.25, 0.2494], ["Au", "2a", 0.75, 0.25, 0], ["Au", "2c", 0.25, 0.25, 0.6296], ["Al", "2b", 0.75, 0.25, 0.5], ["Al", "2c", 0.25, 0.25, 0.87]], "relaxed_in": "r²SCAN", "starting_structure": "a calculated one from the Materials Project"}, "ground_state": {"method": "r²SCAN", "program": "our DFT code", "energy_above_hull_meV_per_atom": 0, "magnetic_order_without_4f_moments": "none"}, "notes_on_the_results": {"notes": ["No barrier is given for Al by vacancies in all three directions, since the lowest path that was found between Al's own sites needs a hop of 4.45 Å, while Pr's lie 3.36 Å from them, so that a cycle of jumps through those, which isn't tried, may be lower. So DFT had no sound path to calculate. The search ran in the learned potential PET-OMat, in a supercell of 80 atoms that repeats every 12.5 Å, with the crystal's lattice held. The vacancy and its saddles were then relaxed again in a cell of 320 atoms (17.7 Å), whose energies are given. The vacancy is lowest at Al2. It is 0.24 eV higher at Al1. Energies are counted from the vacancy's lowest form. The vacancy's lowest hops are one from Al1 to Al1, of 3.12 Å along ⟨110⟩, with its saddle at 1.84 eV; one from Al2 to Al2, of 4.42 Å along a, at 2.82 eV; one from Al2 to Al2, of 4.14 Å along ⟨221⟩, at 3.06 eV; one from Al2 to Al1, of 4.45 Å in the ac plane, at 3.15 eV; one from Al1 to Al1, of 4.42 Å along a, at 3.53 eV. Of 7 candidate hops, 6 were followed to a saddle. As the potential relaxes them, without DFT, the hops that it followed to a saddle cross the crystal in all three directions at 3.15 eV, which fails a check and may be far off. That figure doesn't count as a value. Every barrier, place, length and energy here, but the perfect crystal's, comes from structures that the learned potential relaxed and DFT didn't. In the supercell the potential has 1.77 eV for the saddle that limits its own easiest path, and on the same structures, with no atom moved, a second potential, MACE-MPA-0, has 1.53 eV."]}, "run_times": {"this_calculation": ["The learned potential PET-OMat, relaxations and nudged elastic bands for a vacancy's hops, then single points of the smaller cell in MACE-MPA-0 (79 atoms, at least 6 paths, minima and saddles relaxed again with 319 atoms): 18 min on 16 vCPUs (AMD EPYC)."]}}